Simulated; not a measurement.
{"film": "amorphous Ga–Zn oxide (Ga:Zn = 1:5)", "defect": "one added H", "method": "Plane-wave PAW DFT in VASP 6.6.1, with the potentials In_d, Ga_d_GW, Zn, O and H, at 450 eV, in a periodic amorphous cell of about 72 metal atoms, made self-consistent at the one k-point (¼, ¼, ¼). Each run begins with a rough one in PBEsol, which in a charged cell gives a BRMIX warning, as it starts from neutral atoms. Every run is a single point at a structure that r²SCAN relaxed in our DFT code, in a cell that a learned potential had quenched. A defect's structure is a minimum from a search about one site. It needn't be the lowest there, nor its charge the stable one. The cell has one defect for about 100 O, and a uniform background cancels any charge. Its O are matched to the perfect film's by the least movement, which also names any vacant site, and a distance from the defect is from the nearest of that site and its H. r²SCAN and LAK are meta-GGAs, and HSE06 is a screened hybrid. A quadrupole coupling, as NMR sees it, is C_Q = eQV_zz/h, where V_zz is the largest principal value in size of the electric field gradient at the nucleus, with the atoms at rest and no spin. η is that tensor's asymmetry, from 0 to 1, and near 1 the sign of C_Q means little. Q is 2.85783 for ²H, −25.58 for ¹⁷O, 772 for ¹¹⁵In, 107 for ⁷¹Ga and 122 for ⁶⁷Zn, in mb (Pyykkö, Mol. Phys. 116, 1328, 2018), the last good to 8%. The cores are frozen, so their polarisation is left out. The atoms described are any H, any hydroxyl's O, the nearest metal to any H on metal and, where electrons are trapped, the nearby metal or pair of metals whose spheres gain most s electrons in r²SCAN. Beside an H, those must also match the metals that hold the electrons in our DFT code. If that leaves no O or no metal, the most changed one is added, which is that within 4 Å whose 1s level the defect moves most, up or down. In, Ga and Zn count as bonded to O within 2.65, 2.35 and 2.5 Å, and to H within 2.45, 2.2 and 2.25, and H to O within 1.3.", "film's_making": "The film is modelled by 7 cubic, periodic and stoichiometric cells of 150 atoms, with no surface and no hydrogen of their own. A learned potential cooled each from a melt, at 30 K/ps from 1,900 to 700 K, at no pressure. Most compositions were cooled more slowly, but those like this one then tend to crystallise. 1 more of this film's cells was dropped for beginning to crystallise. r²SCAN relaxed the cells to zero pressure, though a cube keeps a shear stress of about 1 GPa, and aged them: it put a vacancy (neutral, and +2) or a proton at each O, or a hydride beside each metal atom, relaxed, undid that and relaxed again, and kept any form that was over 0.04 eV lower with no O–O or metal–metal bond. A wider search can still find lower ones. A sputtered or ALD film isn't made so, and its structure may differ.", "known_errors": "Against PySCF's r²SCAN with all electrons in 11 small molecules, the gradients at In, Ga and Zn were on average 10 to 12% too small with the usual potentials, and 2 to 4% with semicore ones, which free the next s and p shells. With either they were about 4% too small at O, and 3% too large at H. In four cells of amorphous InGaZnO₄, semicore potentials raised In's by 10%, Ga's by 9% and Zn's by 4%. No value here is corrected for that. In five defects' cells with the usual potentials, a cutoff of 600 eV or four k-points moved an element's in r²SCAN by under 1% on average. No larger cell was tried, and no second code has repeated a film.", "lab_check": "Against seven measured couplings of Zn, Ga and O in crystalline oxides and hydroxides, r²SCAN's median miss was 20%, which misses our bar of 15%, LAK's 20% and HSE06's 18%. r²SCAN's were 20 to 26% too small at three Ga, 43% at the one Zn, and up to 17% too large at three O. With semicore potentials, which we tried afterwards, its median miss was 18%. We found none at In or H, or in a film.", "series": "Quadrupole couplings: added H atoms in amorphous Ga–Zn oxide (Ga:Zn = 1:5)", "cell": {"name": "cell 5, site 117", "atoms_with_no_defect": "Ga12 Zn60 O78", "side_Å": 12.34, "film's_density_g/cm³": 5.27}, "charge": "−1", "hydrogen_is": "H on metal", "atoms_within_4_Å_of_the_defect_or_described_below,_by_their_numbers_in_this_cell,_xyz_in_Å": "H 150: 0.00 0.00 0.00; Zn 56: -0.21 1.12 1.23; Zn 47: -1.49 -0.96 0.13; O 94: -2.22 0.51 1.41; Zn 70: 0.69 1.72 -2.12; O 82: -0.85 -2.27 1.52; O 72: 1.96 1.83 1.01; O 105: -2.15 -0.66 -1.82; O 76: -1.11 2.16 -1.72; O 83: 1.89 -2.05 -1.06; O 117: 0.43 0.26 2.96; O 86: 0.53 -0.12 -3.02; Zn 44: 2.35 0.39 2.23; O 141: -0.66 3.00 1.51; Zn 52: 0.29 -1.68 2.99; Zn 40: 2.23 -0.87 -2.51; Zn 20: -0.82 -1.58 -3.08; O 84: 2.54 1.75 -1.84; Ga 4: -2.30 1.04 -2.55; Ga 0: 2.72 -2.50 0.51; Zn 35: -1.11 3.64 -0.41; O 79: 3.13 -1.27 1.83; Zn 45: -3.17 2.10 0.85; O 129: -3.43 -1.96 0.23; Ga 2: 3.24 2.27 -0.24", "about_this_form": ["This form came from a search for H on metal, which usually isn't the lowest at this charge: in r²SCAN a hydroxyl beside a metal–metal bond is often lower."], "nuclei": [{"nucleus": "²H of atom 150", "is": "an H on metal", "neighbours_(and_how_many_O_each_metal_has)": "Zn at 1.68 Å (4 O), Zn at 1.78 Å (4 O); nearest O at 2.67 and 2.86 Å", "C_Q_MHz": {"r²SCAN": -0.036, "LAK": -0.037, "HSE06": -0.038}, "η": {"r²SCAN": 0.94, "LAK": 0.94, "HSE06": 0.93}}, {"nucleus": "¹⁷O of atom 94", "is": "the most changed O within 4 Å", "neighbours_(and_how_many_O_each_metal_has)": "Zn at 1.94 Å (4 O), Zn at 2.02 Å (4 O), Zn at 2.07 Å (4 O), Zn at 2.10 Å (4 O), Zn at 2.28 Å (5 O)", "from_the_defect_Å": 2.67, "in_the_perfect_film": "Zn at 1.95 Å (4 O), Zn at 1.97 Å (4 O), Zn at 2.00 Å (4 O), Zn at 2.14 Å (4 O)", "moved_from_there_Å": 0.35, "in_the_perfect_film_in_r²SCAN": {"C_Q_MHz": 1.6, "η": 0.76}, "C_Q_MHz": {"r²SCAN": 1.41, "LAK": 1.42, "HSE06": 1.43}, "η": {"r²SCAN": 0.55, "LAK": 0.56, "HSE06": 0.49}}, {"nucleus": "⁶⁷Zn of atom 56", "is": "the nearest metal to an H on metal", "neighbours": "O at 1.96, 2.04, 2.10 and 2.30 Å; H at 1.68 Å; nearest metal Zn at 2.67 Å", "from_the_defect_Å": 1.68, "in_the_perfect_film": "O at 1.92, 1.95, 1.99 and 2.07 Å; nearest metal Zn at 2.82 Å", "moved_from_there_Å": 0.4, "in_the_perfect_film_in_r²SCAN": {"C_Q_MHz": 32.0, "η": 0.16}, "C_Q_MHz": {"r²SCAN": -18.8, "LAK": -19.4, "HSE06": -20.0}, "η": {"r²SCAN": 0.24, "LAK": 0.24, "HSE06": 0.23}}], "other_atoms_within_4_Å": {"columns": "the atom (and its neighbours), its distance from the defect in Å, C_Q in MHz in the perfect film in r²SCAN, the same here in r²SCAN, LAK and HSE06, and η here in r²SCAN", "rows": ["Zn 47 (4 O and 1 H, was 4 O) 1.78 19.1 15.0 15.6 15.4 0.24", "Zn 70 (4 O) 2.82 -32.9 -33.5 -33.6 -35.1 0.47", "O 82 (Zn4) 2.86 2.15 2.31 2.22 2.38 0.26", "O 72 (GaZn3) 2.87 4.04 4.00 3.74 4.17 0.41", "O 105 (GaZn3) 2.90 -2.65 -2.66 -2.65 -2.78 0.73", "O 76 (GaZn2) 2.98 4.39 4.51 4.25 4.65 0.84", "O 83 (GaZn2) 2.98 4.72 5.19 4.91 5.31 0.48", "O 117 (Zn4) 3.00 2.95 2.57 2.49 2.62 0.84", "O 86 (Zn4) 3.07 2.31 2.39 2.18 2.52 0.41", "Zn 44 (4 O) 3.27 22.5 19.4 19.8 19.9 0.74", "O 141 (Zn4) 3.42 -2.22 -2.79 -2.69 -2.86 0.27", "Zn 52 (4 O) 3.44 27.1 29.3 30.0 29.9 0.29", "Zn 40 (3 O) 3.47 45.7 48.2 49.2 48.8 0.17", "Zn 20 (4 O) 3.56 26.0 25.9 26.4 26.4 0.35", "O 84 (GaZn2) 3.59 3.96 4.41 4.02 4.58 0.35", "Ga 4 (4 O) 3.59 -8.1 7.8 7.8 8.1 0.34", "Ga 0 (4 O) 3.73 -9.6 -10.0 -9.9 -10.3 0.98", "Zn 35 (4 O) 3.83 26.3 25.6 25.9 -26.9 0.99", "O 79 (GaZn2) 3.84 5.08 5.14 4.81 5.29 0.46", "Zn 45 (4 O) 3.90 22.3 -25.1 -25.5 -26.4 0.89", "O 129 (Zn4) 3.96 -2.45 -2.37 -2.38 -2.38 0.34", "Ga 2 (4 O) 3.97 16.3 13.0 13.0 13.6 0.41"]}, "run_times": ["r²SCAN ground state, with core levels and field gradients, in VASP, 2 runs (150 to 151 atoms): 391 to 395 s each on 16 vCPUs (AMD EPYC, Intel Xeon).", "LAK ground state, with core levels and field gradients, in VASP (151 atoms): 400 s on 16 vCPUs (Intel Xeon).", "HSE06 ground state, with core levels and field gradients, in VASP (151 atoms): 2,801 s on 16 vCPUs (AMD EPYC)."]}